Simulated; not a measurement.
{"formula": "Sr2GeSe4", "space_group": "P2_1", "property": "spontaneous polarisation and its reversal", "method": {"name": "r²SCAN+rVV10, by the Berry phase along a path from a relaxed non-polar structure, at 0 K", "program": "The DFT code, with our own scripts for that structure, the path, the branch and the barrier", "known_error": "In our tests on 22 ferroelectric phases, the polarisation at 0 K was typically 28% from the one measured at finite temperature and usually too high, by half or more in all five with barriers under 5 meV per atom. At worst it was 6.6 times the measured one in SrBi₂Ta₂O₉ and 3.5 times in Sn₂P₂S₆, or 1.9 and 2.3 times other published values, which we took up only after seeing those misses. No measurement tests the barrier or the field."}, "notes": ["The polarisation is the change from the reference, a non-polar structure halfway to the reversed crystal, on the one branch that the Berry phase follows over 6 points of a path from there to the crystal, which are interpolated and not relaxed. It is the charge that this route carries, and one that moves other atoms, or turns whole molecules, can give another size or the opposite sign.", "The reference was relaxed with its symmetry held, and is given with its own axes, origin and order of sites.", "The shifts of the crystal's sites run from the reference to the crystal, and are measured from the mean of the Se atoms.", "The reference is the top of the path. Another route could be easier.", "The ideal field comes from the path's steepest slope of the energy against the polarisation, with the whole crystal turning over at once. Real crystals switch at far lower fields, by moving the walls between domains, if they don't break down first.", "Of six far references that were found, DFT was given only the two that a learned potential, PET-OMat, chose after relaxing each itself. No value here is the potential's.", "References were sought only in the crystal's primitive cell. An antipolar order that needs a larger cell wasn't tried, and could lie far lower, even below the crystal.", "The remaining notes are on the crystal's structure and ground state.", "The gap in r²SCAN+rVV10 is typically 20 to 30% too narrow, by our tests."], "caution": "Some of these results are doubtful; see the notes after them.", "structure": {"cell": {"a": 6.966, "b": 7.119, "c": 8.424, "beta": 107.99}, "sites": [["Sr", "2a", 0.2237, 0, 0.0549], ["Sr", "2a", 0.2555, 0.0113, 0.5646], ["Ge", "2a", 0.2275, 0.4688, 0.8034], ["Se", "2a", 0.0204, 0.7307, 0.2648], ["Se", "2a", 0.0243, 0.739, 0.7488], ["Se", "2a", 0.4112, 0.4251, 0.0855], ["Se", "2a", 0.4198, 0.4398, 0.6189]], "relaxed_in": "r²SCAN+rVV10", "starting_structure": "a calculated one from the Open Quantum Materials Database"}, "values": {"spontaneous_polarisation_μC_per_cm2": 12.9, "switching_barrier_upper_bound_meV_per_atom": 5.7, "polar_well_depth_upper_bound_meV_per_atom": 5.7, "ideal_switching_field_upper_bound_MV_per_cm": 3.9, "its_components_along_the_axes_μC_per_cm2": {"b": 12.9}, "quanta_between_branches_μC_per_cm2": {"b": 28.7}, "shifts_along_the_polarisation_Å": {"Sr1": 0.29, "Sr2": 0.38, "Ge": 0.07, "Se1": 0.21, "Se2": 0.16, "Se3": -0.24, "Se4": -0.13}, "reference_band_gap_eV": 1.75, "reference_energy_above_the_crystal_meV_per_atom": 5.7, "reference_structure": {"space_group": "P2_1/m", "cell": {"a": 7.002, "b": 6.98, "c": 8.46, "beta": 107.84}, "sites": [["Sr", "2e", 0.2305, 0.25, 0.0578], ["Sr", "2e", 0.2555, 0.25, 0.5636], ["Ge", "2e", 0.774, 0.25, 0.1968], ["Se", "2e", 0.5867, 0.25, 0.3848], ["Se", "2e", 0.5945, 0.25, 0.9131], ["Se", "4f", 0.0008, 0.0077, 0.7429]]}}, "ground_state": {"method": "r²SCAN+rVV10", "program": "dft", "energy_above_hull_meV_per_atom": 7, "magnetic_order": "none"}, "notes_on_the_results": {"notes": ["Those differ slightly, which adds to the error of any difference between the runs, and can by itself fail a check.", "The path has a gap at every point that was calculated.", "The search went on to far references, which take a large shear, or a shift of over 1.2 Å for some atom or 0.56 Å as a root mean square. Their paths' values are printed only for comparison, since a real crystal may well not switch by so long a route.", "A far one, in space group Cmcm, lies 101 meV per atom above the crystal. Its unrelaxed path's barrier is 101 meV per atom, and it carries 12.9 μC/cm².", "A far one, in space group P-42_1c, lies 44.1 meV per atom above the crystal. Its unrelaxed path's barrier is 405 meV per atom, and it carries 44.5 μC/cm².", "The remaining notes are on the crystal's structure and ground state.", "The crystal lies 7 meV per atom above another structure of this formula, a measured one (COD 1536638) in space group Ama2."]}, "run_times": {"this_property": ["r²SCAN+rVV10 relaxation, 7 runs (14 atoms): from 11 s (24 k-points, 7 steps) to 34 s (96 k-points, 2 steps) on 16 vCPUs (Intel Xeon), summing to 2.4 min.", "r²SCAN+rVV10 single point (14 atoms, 96 k-points): 16 s on 16 vCPUs (Intel Xeon).", "r²SCAN+rVV10 single point with band energies, 4 runs (14 atoms, 24 k-points): from 10 s (bands at 33 k-points) to 35 s (bands at 56 k-points) on 16 vCPUs (Intel Xeon), summing to 1.7 min.", "r²SCAN+rVV10 single point with band energies, 2 runs (14 atoms, 24 k-points, bands at 4 k-points): 11 to 13 s each on 4 vCPUs (AMD EPYC).", "r²SCAN+rVV10 single point with Berry-phase polarisation, 31 runs (14 atoms): from 12 s to 36 s (both of those: 100 k-points) on 16 vCPUs, summing to 12 min.", "r²SCAN+rVV10 single point with Berry-phase polarisation, 2 runs (14 atoms, 4×4×4 k-mesh): 69 to 89 s each on 4 vCPUs (Intel Xeon).", "The learned potential PET-OMat, screening of polarisation-switching paths (14 atoms, 6 paths): 67 s on 4 vCPUs (AMD EPYC).", "r²SCAN+rVV10 single point with Berry-phase polarisation (14 atoms, 100 k-points): 78 s on 16 vCPUs (Intel Xeon).", "Together these used 5.1 vCPU-hours."]}}